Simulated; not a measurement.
{"material": "amorphous Hf₉₁Ti₉ oxide", "family": "amorphous high-κ oxides", "design": {"base": "Hf", "second": "Ti", "second_percent": 9, "third": null, "third_percent": 0, "fourth": null, "fourth_percent": 0, "nitrogen": 0}, "nominal_atomic_percent": {"Hf": 30.33, "O": 66.67, "Ti": 3.0}, "method": "The learned potential PET-MAD-S 1.6 cooled 6 melts of about 99 atoms (starting temperature 4100 to 4500 K) at 91 to 99 K/ps, with its pressure corrected to DFT's, to 45% of their starting temperature, and then to 300 K in a few ps. r²SCAN+rVV10 then relaxed each glass's atoms and volume at 0 K. Springs kept the hot anions from pairing. So fast a quench leaves more disorder than a real glass has, and the composition may really crystallise or unmix. VASP then calculated the cells in r²SCAN+rVV10 at one k-point, without spin. A cell counts as relaxed if no force is over 0.15 eV/Å. A learned potential proposes how the ions follow a strain or a field, and directions in which it slides are pinned. That can leave one cell's modulus a fifth too high. The moduli are Voigt's averages, an upper bound. Neighbours are counted within 1.32 times the cation's usual distance to its three nearest anions, and their means are over the cations. The mean bond length averages each kind of bond's median. The formation energy is from the elements' crystals and molecules, whose runs had their own cutoff and k-meshes, with no correction. The electrons' responses are plain r²SCAN's. The spectrum is of independent electrons on a finer mesh, with the empty bands raised by HSE06's shift. Tauc's line is fitted where α is 30,000 to 200,000 per cm, and no gap is given where it ends well below the cells' lowest transitions. The index is at 633 nm, from ε∞ in a finite field, with that spectrum's dispersion.", "check_against_measurements": {"summary": "Against measurements on dense films and bulk glasses of oxides and oxynitrides, this method's mean error, and its root-mean-square error in a change, were: density 1% low and 5% (45 cases); Young's modulus 18% low and 21% (29 cases); index 1% high and 3% (34 cases); dielectric constant κ 3% low and 37% (76 cases); Tauc gap 13% low and 23% (31 cases, and 1 with no value). Over amorphous materials of all sorts, they were 1% high and 2% for 50 bond lengths, and 1% high and 13% for 53 coordination numbers. No formation energy or thermal conductivity was compared.", "properties": {"density": {"bar": "met", "least_change_taken_as_resolved": "12%"}, "Young's modulus": {"bar": "missed, with an error in a change of 21% (23% among films), against a bar of 11% and 64% for predicting no change", "least_change_taken_as_resolved": "26%"}, "refractive index": {"bar": "missed, with an error in a change of 4.1% among films, against a bar of 3.5% and 19% for predicting no change", "least_change_taken_as_resolved": "7%"}, "dielectric constant κ": {"bar": "missed, with an error in a change of 37% (45% among films), against a bar of 15% and 90% for predicting no change", "least_change_taken_as_resolved": "57%"}, "Tauc gap": {"bar": "missed, with an error in a change of 23%, against a bar of 9% and 39% for predicting no change", "least_change_taken_as_resolved": "26%"}, "mean bond length": {"bar": "missed, with an error in a change of 2.7% among films, against a bar of 2% and 22% for predicting no change", "least_change_taken_as_resolved": "4%"}, "mean coordination number": {"bar": "missed, with an error in a change of 13% (15% among films), against a bar of 10% and 69% for predicting no change", "least_change_taken_as_resolved": "17%"}}}, "density_g_per_cm3": {"mean": 8.885, "standard_error": 0.1, "cells": 6}, "youngs_modulus_gpa": {"mean": 150.444, "standard_error": 4.846, "cells": 6}, "refractive_index": {"mean": 2.093, "standard_error": 0.017, "cells": 4}, "static_dielectric_constant": {"mean": 18.373, "standard_error": 1.291, "cells": 4}, "tauc_gap_ev": {"mean": 4.528, "standard_error": 0.111, "cells": 4}, "mean_coordination": {"mean": 6.273, "standard_error": 0.065, "cells": 6}, "mean_bond_length_angstrom": {"mean": 2.086, "standard_error": 0.003, "cells": 6}, "formation_energy_ev_per_atom": {"mean": -3.689, "standard_error": 0.005, "cells": 6}, "reuss_lower_bound_on_youngs_modulus_gpa": 139.142, "neighbours": {"Hf": {"O": {"number": 6.378, "median_distance_angstrom": 2.1}}, "O": {"Hf": {"number": 2.899, "median_distance_angstrom": 2.1}, "Ti": {"number": 0.237, "median_distance_angstrom": 1.916}}, "Ti": {"O": {"number": 5.222, "median_distance_angstrom": 1.916}}}, "spectrum": {"note": "Near and below the gap it includes the defect states that so fast a quench leaves.", "photon_energy_ev": [3.5, 4.0, 4.5, 5.0, 5.5, 6.0, 6.5, 7.0, 7.5], "epsilon_2": [0.0, 0.0, 0.004, 0.119, 0.533, 0.982, 1.609, 2.706, 4.087]}, "notes_on_the_results": {"remarks": ["HSE06's highest filled and lowest empty levels at Γ, which may be a defect's, lie 4.88, 4.42, 4.57, 4.60 eV apart in the cells. It puts the six levels on each side of the gap 1.24 eV further apart, on average, than r²SCAN does.", "Tauc's line is fitted to the cells' mean r²SCAN spectrum of independent electrons, raised by that much, where α is 30,000 to 200,000 cm⁻¹. α first reaches 10,000 cm⁻¹ at 4.95 eV and 100,000 cm⁻¹ at 5.90 eV.", "The cells' own indices are 2.087, 2.046, 2.124, 2.114, and those cells' mean density is 8.823 g/cm³."]}, "run_times": ["melt and quench on the learned potential PET-MAD-S 1.6 (with VASP's single points, to correct its pressure), 6 runs (99 atoms): 3,977 to 16,218 s each on 4 vCPUs (AMD EPYC, Intel Xeon).", "r²SCAN+rVV10 relaxation in VASP, 6 runs (99 atoms): 552 to 1,686 s each on 16 vCPUs (AMD EPYC).", "r²SCAN response to a field in VASP, 4 runs (99 atoms): 1,567 to 1,959 s each on 16 vCPUs (AMD EPYC, Intel Xeon).", "r²SCAN+rVV10 force constants in VASP, 4 runs (99 atoms): 880 to 2,991 s each on 16 vCPUs (AMD EPYC).", "r²SCAN+rVV10 elastic constants in VASP, 6 runs (99 atoms): 1,324 to 3,676 s each on 16 vCPUs (AMD EPYC).", "HSE06 levels in VASP, 4 runs (99 atoms): 252 to 364 s each on 16 vCPUs (AMD EPYC).", "r²SCAN optical spectrum in VASP, 4 runs (99 atoms): 450 to 856 s each on 16 vCPUs (AMD EPYC, Intel Xeon)."]}